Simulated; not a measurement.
{"film": "amorphous In–Ga oxide (In:Ga = 3:1)", "defect": "an oxygen vacancy", "method": "Plane-wave PAW DFT in VASP 6.6.1, with the potentials In_d, Ga_d_GW, Zn, O and H, at 450 eV, in a periodic amorphous cell of about 72 metal atoms, made self-consistent at the one k-point (¼, ¼, ¼). Each run begins with a rough one in PBEsol, which in a charged cell gives a BRMIX warning, as it starts from neutral atoms. Every run is a single point at a structure that r²SCAN relaxed in our DFT code, in a cell that a learned potential had quenched. A defect's structure is a minimum from a search about one site. It needn't be the lowest there, nor its charge the stable one. The cell has one defect for about 100 O, and a uniform background cancels any charge. Its O are matched to the perfect film's by the least movement, which also names any vacant site, and a distance from the defect is from the nearest of that site and its H. r²SCAN and LAK are meta-GGAs, and HSE06 is a screened hybrid. A quadrupole coupling, as NMR sees it, is C_Q = eQV_zz/h, where V_zz is the largest principal value in size of the electric field gradient at the nucleus, with the atoms at rest and no spin. η is that tensor's asymmetry, from 0 to 1, and near 1 the sign of C_Q means little. Q is 2.85783 for ²H, −25.58 for ¹⁷O, 772 for ¹¹⁵In, 107 for ⁷¹Ga and 122 for ⁶⁷Zn, in mb (Pyykkö, Mol. Phys. 116, 1328, 2018), the last good to 8%. The cores are frozen, so their polarisation is left out. The atoms described are any H, any hydroxyl's O, the nearest metal to any H on metal and, where electrons are trapped, the nearby metal or pair of metals whose spheres gain most s electrons in r²SCAN. Beside an H, those must also match the metals that hold the electrons in our DFT code. If that leaves no O or no metal, the most changed one is added, which is that within 4 Å whose 1s level the defect moves most, up or down. In, Ga and Zn count as bonded to O within 2.65, 2.35 and 2.5 Å, and to H within 2.45, 2.2 and 2.25, and H to O within 1.3.", "film's_making": "The film is modelled by 8 cubic, periodic and stoichiometric cells of 180 atoms, with no surface and no hydrogen of their own. A learned potential cooled each from a melt, at 10 K/ps from 1,900 to 700 K, at no pressure. r²SCAN relaxed the cells to zero pressure, though a cube keeps a shear stress of about 1 GPa, and aged them: it put a vacancy (neutral, and +2) or a proton at each O, or a hydride beside each metal atom, relaxed, undid that and relaxed again, and kept any form that was over 0.04 eV lower with no O–O or metal–metal bond. A wider search can still find lower ones. A sputtered or ALD film isn't made so, and its structure may differ.", "known_errors": "Against PySCF's r²SCAN with all electrons in 11 small molecules, the gradients at In, Ga and Zn were on average 10 to 12% too small with the usual potentials, and 2 to 4% with semicore ones, which free the next s and p shells. With either they were about 4% too small at O, and 3% too large at H. In four cells of amorphous InGaZnO₄, semicore potentials raised In's by 10%, Ga's by 9% and Zn's by 4%. No value here is corrected for that. In five defects' cells with the usual potentials, a cutoff of 600 eV or four k-points moved an element's in r²SCAN by under 1% on average. No larger cell was tried, and no second code has repeated a film.", "lab_check": "Against seven measured couplings of Zn, Ga and O in crystalline oxides and hydroxides, r²SCAN's median miss was 20%, which misses our bar of 15%, LAK's 20% and HSE06's 18%. r²SCAN's were 20 to 26% too small at three Ga, 43% at the one Zn, and up to 17% too large at three O. With semicore potentials, which we tried afterwards, its median miss was 18%. We found none at In or H, or in a film.", "series": "Quadrupole couplings: oxygen vacancies in amorphous In–Ga oxide (In:Ga = 3:1)", "cell": {"name": "cell 1, site 98", "atoms_with_no_defect": "In54 Ga18 O108", "side_Å": 13.27, "film's_density_g/cm³": 6.51}, "charge": "+2", "metals_about_the_vacant_site_in_the_perfect_film": "In3Ga", "atoms_within_4_Å_of_the_defect_or_described_below,_by_their_numbers_in_this_cell,_xyz_in_Å": "the vacant site: 0.00 0.00 0.00; O 79: -0.07 2.03 -0.39; In 21: -1.42 -1.29 -1.14; Ga 66: -1.32 1.60 0.99; In 36: 1.58 1.14 -1.26; O 120: 0.69 -0.27 2.21; O 177: -1.94 -0.08 1.45; O 176: 0.24 -2.40 -0.54; In 41: 1.24 -2.10 1.32; O 88: -2.40 0.49 -1.56; O 152: 2.73 0.91 0.82; Ga 69: 1.60 1.36 2.31; O 138: -0.17 2.31 2.30; O 113: 0.42 0.87 -3.21; O 82: 2.58 -0.31 -2.30; In 6: -1.00 -0.95 3.25; O 178: -2.67 -2.45 0.01; O 170: -1.02 -1.55 -3.13; O 133: 2.97 -2.14 0.21; O 155: -0.46 -2.82 2.38; O 128: -2.78 2.62 0.51", "nuclei": [{"nucleus": "¹⁷O of atom 177", "is": "the most changed O within 4 Å", "neighbours_(and_how_many_O_each_metal_has)": "Ga at 1.86 Å (4 O), In at 2.13 Å (5 O), In at 2.21 Å (5 O)", "from_the_defect_Å": 2.43, "in_the_perfect_film": "Ga at 1.92 Å (5 O), In at 2.08 Å (5 O), In at 2.11 Å (5 O)", "moved_from_there_Å": 0.33, "in_the_perfect_film_in_r²SCAN": {"C_Q_MHz": 6.25, "η": 0.28}, "C_Q_MHz": {"r²SCAN": -4.55, "LAK": -4.34, "HSE06": 4.73}, "η": {"r²SCAN": 0.97, "LAK": 0.91, "HSE06": 0.99}}, {"nucleus": "¹¹⁵In of atom 21", "is": "the most changed metal within 4 Å", "neighbours": "O at 2.05, 2.05, 2.08 and 2.08 Å; nearest metal In at 3.38 Å", "from_the_defect_Å": 2.23, "in_the_perfect_film": "O at 2.05, 2.08, 2.11, 2.14 and 2.14 Å; nearest metal Ga at 3.26 Å", "moved_from_there_Å": 0.14, "in_the_perfect_film_in_r²SCAN": {"C_Q_MHz": -60, "η": 0.72}, "C_Q_MHz": {"r²SCAN": 400, "LAK": 394, "HSE06": 419}, "η": {"r²SCAN": 0.21, "LAK": 0.21, "HSE06": 0.21}}], "other_atoms_within_4_Å": {"columns": "the atom (and its neighbours), its distance from the defect in Å, C_Q in MHz in the perfect film in r²SCAN, the same here in r²SCAN, LAK and HSE06, and η here in r²SCAN", "rows": ["O 79 (In2Ga, was In2Ga2) 2.07 1.45 6.24 5.92 6.45 0.34", "Ga 66 (4 O, was 5 O) 2.30 15.9 17.8 17.8 18.5 0.32", "In 36 (5 O, was 6 O) 2.32 253 346 342 364 0.95", "O 120 (In2Ga) 2.33 5.58 5.33 4.96 5.59 0.22", "O 176 (In2Ga, was In3Ga) 2.47 3.45 5.36 5.07 5.58 0.57", "In 41 (5 O, was 6 O) 2.77 -204 -213 -212 -223 0.56", "O 88 (In2Ga) 2.90 5.01 5.58 5.14 5.87 0.70", "O 152 (In3Ga) 2.99 -3.27 2.92 2.89 2.93 0.61", "Ga 69 (5 O) 3.12 -7.2 15.3 15.4 15.8 0.79", "O 138 (Ga4) 3.27 2.63 -1.74 -1.67 -1.77 0.35", "O 113 (In4) 3.35 1.41 -1.01 1.04 -1.03 0.96", "O 82 (In4) 3.47 3.03 -3.56 -3.39 -3.70 0.95", "In 6 (5 O) 3.53 -286 -337 -335 -360 0.21", "O 178 (In4) 3.62 1.62 -2.25 -2.25 -2.26 0.90", "O 170 (In3) 3.64 3.26 3.10 2.85 3.30 0.23", "O 133 (In4) 3.67 2.33 2.21 2.01 2.35 0.59", "O 155 (In4) 3.72 -2.02 -1.98 -1.88 -2.06 0.55", "O 128 (InGa2) 3.86 6.25 5.56 5.21 5.81 0.23"]}, "run_times": ["r²SCAN ground state, with core levels and field gradients, in VASP, 2 runs (179 to 180 atoms): 612 to 640 s each on 16 vCPUs (AMD EPYC, Intel Xeon).", "LAK ground state, with core levels and field gradients, in VASP (179 atoms): 838 s on 16 vCPUs (Intel Xeon).", "HSE06 ground state, with core levels and field gradients, in VASP (179 atoms): 3,345 s on 16 vCPUs (AMD EPYC)."]}